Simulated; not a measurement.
{"formula": "CaIn2Bi2", "space_group": "Cmcm", "property": "electric field gradients and quadrupole couplings", "method": {"name": "r²SCAN+rVV10", "program": "dft", "known_error": "In our tests on 74 crystals, 83 quadrupole couplings of various elements lay typically 10% from the measured ones, and within 25% four times in five, though small ones can be far off."}, "notes": ["The gradients are for atoms at rest. Vzz is the tensor's principal value of largest size. A coupling is the size of eQVzz/h, for the isotope's tabulated quadrupole moment Q (Stone, IAEA, INDC(NDS)-0833, 2021, and for Bi arXiv:2503.19488). A site's number counts its element's sites in the structure's order. The gradients are calculated with harder PAW data than usual, which can change the gradients at elements other than Bi by about a tenth.", "Spin–orbit coupling is left out, which can move the gradients at and beside In and Bi. In our tests it moved some heavy elements' by next to nothing, and Bi's in Bi₂Se₃ by over half."], "caution": "Some of these results are doubtful; see the notes after them.", "structure": {"cell": {"a": 4.599, "b": 27.797, "c": 4.527}, "sites": [["Ca", "4c", 0, 0.1567, 0.25], ["In", "4c", 0, 0.5477, 0.25], ["In", "4c", 0, 0.955, 0.25], ["Bi", "4c", 0, 0.3682, 0.25], ["Bi", "4c", 0, 0.7479, 0.25]], "relaxed_in": "r²SCAN+rVV10", "starting_structure": "a calculated one from the Alexandria database"}, "values": {"sites": {"Ca": {"Vzz_1e21_V_per_m2": 1.05, "asymmetry": 0.05, "isotope": "43Ca", "quadrupole_coupling_size_MHz": 1.04, "highest_NQR_line_MHz": 0.222}, "In1": {"Vzz_1e21_V_per_m2": null}, "In2": {"Vzz_1e21_V_per_m2": -2.09, "asymmetry": 0.9, "isotope": "115In", "quadrupole_coupling_size_MHz": 39.0, "highest_NQR_line_MHz": 6.05}, "Bi1": {"Vzz_1e21_V_per_m2": 72.5, "asymmetry": 0.25, "Vzz_axis": "along b", "isotope": "209Bi", "quadrupole_coupling_size_MHz": 740, "highest_NQR_line_MHz": 123}, "Bi2": {"Vzz_1e21_V_per_m2": -60.5, "asymmetry": 0.04, "Vzz_axis": "along b", "isotope": "209Bi", "quadrupole_coupling_size_MHz": 617, "highest_NQR_line_MHz": 103}}}, "ground_state": {"method": "r²SCAN+rVV10", "program": "dft", "energy_above_hull_meV_per_atom": 77, "magnetic_order": "none"}, "notes_on_the_results": {"notes": ["In 10²¹ V/m², Vzz comes out as −0.76 (asymmetry 0.67) at In1. That isn't given as a value, since it changes much with the k-points.", "By Löwdin's projections, Bi1's p orbital along the axis of Vzz holds 0.96 electrons, and the two across it 1.26 each on average; Bi2's p orbital along the axis of Vzz holds 1.34 electrons, and the two across it 1.01 each on average. These counts move charge from anions to cations, so they compare only between sites with like neighbours, and to about 0.03 electron. In our tests such counts followed large changes of a gradient, but not always those of about 10%.", "At Ca and In2, a coarser mesh of k-points may change the gradient by up to a quarter, or by 0.04 × 10²¹ V/m² where it is small.", "Where the asymmetry is near 1, Vzz's sign and axis say little.", "The remaining notes are on the crystal's structure and ground state.", "Another structure of this formula, one built by analogy with a form of CaIn₂P₂, in space group P6_3/mmc, lies 74 meV per atom below the crystal."]}, "run_times": {"this_property": ["r²SCAN+rVV10 single point with electric field gradients, 2 runs (10 atoms, 800 eV cutoff): 62 s (630 k-points) and 1.9 min (1,440 k-points) on 16 vCPUs (Intel Xeon).", "r²SCAN+rVV10 single point (10 atoms, 324 k-points): 18 s on 16 vCPUs (AMD EPYC).", "Together these used 52 vCPU-minutes."]}}